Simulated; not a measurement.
{"formula": "Cu2HgSnS4", "space_group": "I-42m", "property": "Bader charges", "method": {"name": "r²SCAN, with Bader's analysis of the density", "program": "our DFT code", "known_error": "In our tests on over 100 crystals, our DFT code's and VASP's mean charges of an element differed by 0.01 e in the median, and by about 0.3 e at most, in perchlorates, where our DFT code's match a calculation with all the electrons."}, "notes": ["A Bader charge is not an oxidation state: in a salt it's usually smaller, and in an alloy it also counts how the atoms share the space.", "Our own script averages the atoms' charges, and gives any maximum of the density on a bond between two like atoms of a non-metal or metalloid to those atoms.", "Electrons between the atoms, as in an electride, count as an atom's unless the density has a maximum there.", "The values leave out spin–orbit coupling.", "The remaining notes are on the crystal's structure and ground state.", "r²SCAN puts Cu's and Ag's filled d levels too high, so such a compound's gap is typically 0.6 to 1.1 eV too narrow, and can close."], "values": {"mean_charges_e": {"Cu": 0.55, "Hg": 0.56, "Sn": 1.51, "S": -0.79}, "mean_basin_volumes_Å3": {"Cu": 14.1, "Hg": 24.2, "Sn": 19.1, "S": 24.8}}, "structure": {"cell": {"a": 5.587, "c": 10.931}, "sites": [["Cu", "4d", 0, 0.5, 0.25], ["Hg", "2a", 0, 0, 0], ["Sn", "2b", 0, 0, 0.5], ["S", "8i", 0.2399, 0.2399, 0.3588]], "relaxed_in": "r²SCAN", "starting_structure": "a calculated one from the Materials Project"}, "ground_state": {"method": "r²SCAN", "program": "our DFT code", "energy_above_hull_meV_per_atom": 6, "magnetic_order": "none"}, "run_times": {"this_property": ["Our DFT code, r²SCAN single point with Bader charges (8 atoms, 600 k-points): 26 s on 4 vCPUs (Intel Xeon)."]}}